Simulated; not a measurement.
{"formula": "NiPt6Si2", "space_group": "C2/m", "property": "relaxed structure and formation energy", "method": {"name": "r²SCAN", "program": "our DFT code", "known_error": "On alloys and other crystals with few anions or none in our tests, it missed measured formation enthalpies by 0.05 eV per atom and volumes by 1.5% on average. Its competing phases and elements may have used any of our builds. Put on one zero, their energies agreed within 0.13 meV per atom in nine of ten, but about one magnetic run in fifty ended in another state."}, "notes": ["A learned potential took the relaxation's first steps, and DFT finished it. No distortion of lower symmetry was looked for, except any that an order of spins or orbitals brings, so the crystal may be unstable against one.", "The values with spin–orbit coupling rest on a further run, with no atom moved. All the others leave it out. In our tests on six compounds, our DFT code and VASP differed by 0.01 eV per atom on average in the coupling's effect on the formation energy.", "The hull is built from a list of measured and predicted phases of these elements, in the same method. Most of those were relaxed by a learned potential and then loosely by DFT, which in a few left the potential's cell as it was.", "In our tests the cohesive energies of 22 transition metals missed by 0.4 eV per atom on average, and a compound carries its elements' errors in proportion.", "The states at the Fermi level are averaged over about 0.1 eV.", "A label such as Pt1 counts that element's sites, in the structure's order.", "The formation energy is relative to ferromagnetic fcc Ni, fcc Pt and diamond Si.", "Our list of phases has no other structure of this formula, so none was compared."], "values": {"formation_energy_eV_per_atom": -0.47, "energy_above_hull_meV_per_atom": 95, "cohesive_energy_eV_per_atom": 5.81, "band_gap_eV": 0.0, "states_at_fermi_level_per_eV_per_atom": 0.46, "unenhanced_sommerfeld_coefficient_mJ_per_K2_per_mol_of_atoms": 1.08, "density_g_per_cm3": 16.66, "volume_Å3_per_atom": 14.23, "magnetic_order": "none", "formation_energy_with_spin_orbit_eV_per_atom": -0.44, "band_gap_with_spin_orbit_eV": 0.0, "states_at_fermi_level_with_spin_orbit_per_eV_per_atom": 0.46, "dimensions_of_bonding": 3, "is_polar": false, "nearest_neighbours_Å": {"Pt–Si": 2.45, "Ni–Si": 2.52}, "neighbours": {"Ni": "4 Si at 2.52 Å and 8 Pt (4 at 2.59, 2 at 2.61 and 2 at 2.67 Å) [cuboctahedron]", "Pt1": "2 Si at 2.48 Å, 1 Ni at 2.61 Å and 8 Pt at 2.74 to 3.03 Å", "Pt2": "3 Si (1 at 2.47 and 2 at 2.52 Å), 1 Ni at 2.67 Å and 8 Pt at 2.77 to 3.19 Å", "Pt3": "2 Si at 2.45 and 2.46 Å, 2 Ni at 2.59 Å and 8 Pt at 2.74 to 3.18 Å", "Si": "7 Pt at 2.45 to 2.52 Å and 2 Ni at 2.52 Å"}, "shortest_distances_of_other_pairs_Å": {"Si–Si": 3.37, "Ni–Ni": 3.75}, "lowest_mixture_of_other_formulas": [{"formula": "Pt5Si2", "space_group": "I4/m", "share_of_atoms": 0.778, "formation_energy_eV_per_atom": -0.69, "structure_is_from": "our own calculations"}, {"formula": "NiPt", "space_group": "P4/mmm", "share_of_atoms": 0.222, "formation_energy_eV_per_atom": -0.132, "structure_is_from": "the Materials Project"}], "energy_above_that_mixture_meV_per_atom": 95}, "structure": {"cell": {"a": 11.124, "b": 3.752, "c": 7.957, "beta": 129.52}, "sites": [["Ni", "2a", 0, 0, 0], ["Pt", "4i", 0.001, 0, 0.3286], ["Pt", "4i", 0.2995, 0, 0.3556], ["Pt", "4i", 0.3344, 0, 0.9883], ["Si", "4i", 0.3815, 0, 0.7259]], "relaxed_in": "r²SCAN", "before_relaxation": {"source": "a calculated one from the Alexandria database", "space_group": "C2/m", "cell": {"a": 11.219, "b": 3.797, "c": 8.025, "beta": 129.77}, "sites": [["Ni", "2a", 0, 0, 0], ["Pt", "4i", 0.002, 0, 0.3295], ["Pt", "4i", 0.3006, 0, 0.3541], ["Pt", "4i", 0.3351, 0, 0.9902], ["Si", "4i", 0.379, 0, 0.7237]]}}, "notes_on_the_results": {"notes": ["No lower state came from starting with parallel or opposed spins."]}, "run_times": {"relaxation_and_ground_state": ["The learned potential PET-OMat, first guess at the structure, which DFT may not use (9 atoms): 13 s on 4 vCPUs (AMD EPYC).", "Our DFT code, r²SCAN single point, 6 runs (9 atoms): from 11 s (288 k-points, light settings) to 14 s (72 k-points, spin-polarised) on 4 vCPUs (AMD EPYC), summing to 73 s.", "Our DFT code, r²SCAN single point, 8 runs: from 8 s (9 atoms, 288 k-points, spin-polarised, light settings) to 27 s (18 atoms, 150 k-points, spin-polarised, light settings) on 16 vCPUs (AMD EPYC), summing to 1.9 min.", "Our DFT code, r²SCAN relaxation, 2 runs (9 atoms): 10 s (300 k-points, 6 steps) and 27 s (756 k-points, 5 steps) on 16 vCPUs (AMD EPYC).", "Our DFT code, r²SCAN single point with band energies (9 atoms, 375 k-points, bands at 477 k-points): 21 s on 16 vCPUs (Intel Xeon).", "Our DFT code, r²SCAN single point with density of states (9 atoms, 192 k-points, 1,536-point k-mesh for the density of states): 15 s on 16 vCPUs (AMD EPYC).", "Our DFT code, r²SCAN+SOC single point with density of states (9 atoms, 192 k-points, 1,536-point k-mesh for the density of states): 41 s on 16 vCPUs (AMD EPYC).", "Together these used 67 vCPU-minutes."]}}